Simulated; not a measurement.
{"formula": "YAlGeO5", "space_group": "Pbam", "property": "shifts of the vibrations at Γ with pressure", "method": {"name": "harmonic modes at Γ, from force constants by perturbation theory in r²SCAN, in cells with 2% less and more volume, with the shape and atoms relaxed", "program": "The DFT code, with our own scripts for the modes and their slopes", "known_error": "In our tests on 14 insulators without moments, half of 62 measured slopes, all under 10 cm⁻¹ per GPa, were met within 0.4, and nine in ten within 1.1."}, "notes": ["A Grüneisen parameter is −d ln ν/d ln V, and a slope is that times the frequency over the bulk modulus, both at zero pressure and 0 K.", "In our tests, two codes' Grüneisen parameters differed by up to 0.15 for lines above 170 cm⁻¹, and mostly by up to 0.4 for those from 90 to 150, and none under 90 was compared. For a line near 90 cm⁻¹ that pressure softens fast, they were −5.9 and −4.4.", "Polar modes are taken at their transverse frequencies.", "The remaining notes are on the crystal's structure and ground state.", "The gap in r²SCAN is typically 20 to 30% too narrow, by our tests."], "values": {"highest_mode_slope_cm-1_per_GPa": 6.1, "highest_mode_gruneisen_parameter": 1.34, "least_gruneisen_parameter_of_modes_from_50_cm-1": 0.28, "modes": [{"frequency_cm-1": 128, "symmetry": "B2g", "allowed_in": "Raman", "gruneisen_parameter": 1.0, "slope_cm-1_per_GPa": 0.6, "kinetic_energy_and_motion": "Y 63%, Ge 22%"}, {"frequency_cm-1": 144, "symmetry": "B2u", "allowed_in": "infrared", "gruneisen_parameter": 0.9, "slope_cm-1_per_GPa": 0.6, "kinetic_energy_and_motion": "O 39%, Y 36%, Al 15%"}, {"frequency_cm-1": 153, "symmetry": "B3g", "allowed_in": "Raman", "gruneisen_parameter": 1.4, "slope_cm-1_per_GPa": 1.1, "kinetic_energy_and_motion": "Y 92%"}, {"frequency_cm-1": 153, "symmetry": "Ag", "allowed_in": "Raman", "gruneisen_parameter": 1.6, "slope_cm-1_per_GPa": 1.2, "kinetic_energy_and_motion": "Y 87%"}, {"frequency_cm-1": 154, "symmetry": "B3u", "allowed_in": "infrared", "gruneisen_parameter": 1.3, "slope_cm-1_per_GPa": 1.0, "kinetic_energy_and_motion": "Y 36%, Ge 34%, O 21%"}, {"frequency_cm-1": 162, "symmetry": "Au", "allowed_in": "neither Raman nor infrared", "gruneisen_parameter": 1.3, "slope_cm-1_per_GPa": 1.1, "kinetic_energy_and_motion": "Y 76%, Ge 16%"}, {"frequency_cm-1": 174, "symmetry": "B3u", "allowed_in": "infrared", "gruneisen_parameter": 1.81, "slope_cm-1_per_GPa": 1.6, "kinetic_energy_and_motion": "Ge 42%, Y 41%"}, {"frequency_cm-1": 189, "symmetry": "Ag", "allowed_in": "Raman", "gruneisen_parameter": 1.69, "slope_cm-1_per_GPa": 1.6, "kinetic_energy_and_motion": "Y 86%"}, {"frequency_cm-1": 190, "symmetry": "B2u", "allowed_in": "infrared", "gruneisen_parameter": 1.46, "slope_cm-1_per_GPa": 1.4, "kinetic_energy_and_motion": "Ge 47%, Y 42%"}, {"frequency_cm-1": 194, "symmetry": "B3g", "allowed_in": "Raman", "gruneisen_parameter": 2.24, "slope_cm-1_per_GPa": 2.2, "kinetic_energy_and_motion": "O 68%, Ge 23%"}, {"frequency_cm-1": 198, "symmetry": "B1g", "allowed_in": "Raman", "gruneisen_parameter": 1.59, "slope_cm-1_per_GPa": 1.6, "kinetic_energy_and_motion": "Y 78%"}, {"frequency_cm-1": 199, "symmetry": "Au", "allowed_in": "neither Raman nor infrared", "gruneisen_parameter": 0.79, "slope_cm-1_per_GPa": 0.8, "kinetic_energy_and_motion": "O 51%, Al 46%"}, {"frequency_cm-1": 202, "symmetry": "B3u", "allowed_in": "infrared", "gruneisen_parameter": 1.87, "slope_cm-1_per_GPa": 1.9, "kinetic_energy_and_motion": "Y 71%, Ge 22%"}, {"frequency_cm-1": 203, "symmetry": "B1u", "allowed_in": "infrared", "gruneisen_parameter": 1.3, "slope_cm-1_per_GPa": 1.4, "kinetic_energy_and_motion": "Y 36%, O 34%, Al 29%"}, {"frequency_cm-1": 205, "symmetry": "B2u", "allowed_in": "infrared", "gruneisen_parameter": 1.49, "slope_cm-1_per_GPa": 1.6, "kinetic_energy_and_motion": "Y 45%, Ge 36%"}, {"frequency_cm-1": 211, "symmetry": "B3g", "allowed_in": "Raman", "gruneisen_parameter": 1.99, "slope_cm-1_per_GPa": 2.1, "kinetic_energy_and_motion": "Ge 51%, O 47%"}, {"frequency_cm-1": 214, "symmetry": "B1g", "allowed_in": "Raman", "gruneisen_parameter": 0.87, "slope_cm-1_per_GPa": 0.9, "kinetic_energy_and_motion": "O 65%, Ge 30%"}, {"frequency_cm-1": 216, "symmetry": "B2g", "allowed_in": "Raman", "gruneisen_parameter": 2.38, "slope_cm-1_per_GPa": 2.6, "kinetic_energy_and_motion": "Ge 36%, O 29%, Y 26%"}, {"frequency_cm-1": 224, "symmetry": "Au", "allowed_in": "neither Raman nor infrared", "gruneisen_parameter": 2.43, "slope_cm-1_per_GPa": 2.8, "kinetic_energy_and_motion": "Ge 45%, O 30%, Y 23%"}, {"frequency_cm-1": 238, "symmetry": "B2g", "allowed_in": "Raman", "gruneisen_parameter": 1.94, "slope_cm-1_per_GPa": 2.4, "kinetic_energy_and_motion": "O 71%, Ge 18%"}, {"frequency_cm-1": 240, "symmetry": "B2u", "allowed_in": "infrared", "gruneisen_parameter": 1.31, "slope_cm-1_per_GPa": 1.6, "kinetic_energy_and_motion": "O 53%, Y 32%, Ge 16%"}, {"frequency_cm-1": 242, "symmetry": "B1g", "allowed_in": "Raman", "gruneisen_parameter": 1.71, "slope_cm-1_per_GPa": 2.1, "kinetic_energy_and_motion": "Y 92%"}, {"frequency_cm-1": 250, "symmetry": "B3u", "allowed_in": "infrared", "gruneisen_parameter": 0.33, "slope_cm-1_per_GPa": 0.4, "kinetic_energy_and_motion": "O 82%"}, {"frequency_cm-1": 252, "symmetry": "Ag", "allowed_in": "Raman", "gruneisen_parameter": 1.54, "slope_cm-1_per_GPa": 2.0, "kinetic_energy_and_motion": "Ge 50%, O 37%"}, {"frequency_cm-1": 261, "symmetry": "Ag", "allowed_in": "Raman", "gruneisen_parameter": 0.67, "slope_cm-1_per_GPa": 0.9, "kinetic_energy_and_motion": "Ge 47%, O 47%"}, {"frequency_cm-1": 278, "symmetry": "B1u", "allowed_in": "infrared", "gruneisen_parameter": 1.95, "slope_cm-1_per_GPa": 2.8, "kinetic_energy_and_motion": "Ge 34%, O 30%, Y 28%"}, {"frequency_cm-1": 306, "symmetry": "B1g", "allowed_in": "Raman", "gruneisen_parameter": 0.28, "slope_cm-1_per_GPa": 0.4, "kinetic_energy_and_motion": "Ge 46%, O 42%"}, {"frequency_cm-1": 310, "symmetry": "B2u", "allowed_in": "infrared", "gruneisen_parameter": 0.93, "slope_cm-1_per_GPa": 1.5, "kinetic_energy_and_motion": "O 68%, Al 19%"}, {"frequency_cm-1": 310, "symmetry": "B3g", "allowed_in": "Raman", "gruneisen_parameter": 1.44, "slope_cm-1_per_GPa": 2.3, "kinetic_energy_and_motion": "O 75%"}, {"frequency_cm-1": 314, "symmetry": "B3u", "allowed_in": "infrared", "gruneisen_parameter": 1.54, "slope_cm-1_per_GPa": 2.5, "kinetic_energy_and_motion": "O 58%, Al 21%"}, {"frequency_cm-1": 319, "symmetry": "B1g", "allowed_in": "Raman", "gruneisen_parameter": 1.0, "slope_cm-1_per_GPa": 1.6, "kinetic_energy_and_motion": "Ge 78%, O 16%"}, {"frequency_cm-1": 320, "symmetry": "B2g", "allowed_in": "Raman", "gruneisen_parameter": 1.5, "slope_cm-1_per_GPa": 2.5, "kinetic_energy_and_motion": "O 82%"}, {"frequency_cm-1": 326, "symmetry": "Au", "allowed_in": "neither Raman nor infrared", "gruneisen_parameter": 1.4, "slope_cm-1_per_GPa": 2.3, "kinetic_energy_and_motion": "O 97%"}, {"frequency_cm-1": 328, "symmetry": "B1u", "allowed_in": "infrared", "gruneisen_parameter": 1.41, "slope_cm-1_per_GPa": 2.4, "kinetic_energy_and_motion": "O 94%"}, {"frequency_cm-1": 339, "symmetry": "B3g", "allowed_in": "Raman", "gruneisen_parameter": 1.12, "slope_cm-1_per_GPa": 1.9, "kinetic_energy_and_motion": "Al 60%, O 39%"}, {"frequency_cm-1": 358, "symmetry": "B2g", "allowed_in": "Raman", "gruneisen_parameter": 0.93, "slope_cm-1_per_GPa": 1.7, "kinetic_energy_and_motion": "Al 57%, O 38%"}, {"frequency_cm-1": 359, "symmetry": "B2u", "allowed_in": "infrared", "gruneisen_parameter": 1.15, "slope_cm-1_per_GPa": 2.1, "kinetic_energy_and_motion": "O 79%"}, {"frequency_cm-1": 359, "symmetry": "Ag", "allowed_in": "Raman", "gruneisen_parameter": 0.45, "slope_cm-1_per_GPa": 0.8, "kinetic_energy_and_motion": "Ge 64%, O 29%"}, {"frequency_cm-1": 374, "symmetry": "B3u", "allowed_in": "infrared", "gruneisen_parameter": 1.38, "slope_cm-1_per_GPa": 2.6, "kinetic_energy_and_motion": "O 69%, Al 26%"}, {"frequency_cm-1": 382, "symmetry": "Ag", "allowed_in": "Raman", "gruneisen_parameter": 1.06, "slope_cm-1_per_GPa": 2.1, "kinetic_energy_and_motion": "O 93%"}, {"frequency_cm-1": 390, "symmetry": "Au", "allowed_in": "neither Raman nor infrared", "gruneisen_parameter": 1.62, "slope_cm-1_per_GPa": 3.2, "kinetic_energy_and_motion": "O 88%"}, {"frequency_cm-1": 393, "symmetry": "B3g", "allowed_in": "Raman", "gruneisen_parameter": 1.24, "slope_cm-1_per_GPa": 2.5, "kinetic_energy_and_motion": "Al 70%, O 28%"}, {"frequency_cm-1": 394, "symmetry": "B2g", "allowed_in": "Raman", "gruneisen_parameter": 1.06, "slope_cm-1_per_GPa": 2.1, "kinetic_energy_and_motion": "Al 63%, O 32%"}, {"frequency_cm-1": 401, "symmetry": "B3u", "allowed_in": "infrared", "gruneisen_parameter": 0.98, "slope_cm-1_per_GPa": 2.0, "kinetic_energy_and_motion": "O 71%, Al 16%"}, {"frequency_cm-1": 407, "symmetry": "B1u", "allowed_in": "infrared", "gruneisen_parameter": 1.65, "slope_cm-1_per_GPa": 3.4, "kinetic_energy_and_motion": "O 94%"}, {"frequency_cm-1": 409, "symmetry": "B2u", "allowed_in": "infrared", "gruneisen_parameter": 1.73, "slope_cm-1_per_GPa": 3.6, "kinetic_energy_and_motion": "O 54%, Al 29%"}, {"frequency_cm-1": 421, "symmetry": "B3u", "allowed_in": "infrared", "gruneisen_parameter": 1.22, "slope_cm-1_per_GPa": 2.6, "kinetic_energy_and_motion": "O 80%"}, {"frequency_cm-1": 422, "symmetry": "B3g", "allowed_in": "Raman", "gruneisen_parameter": 1.45, "slope_cm-1_per_GPa": 3.1, "kinetic_energy_and_motion": "O 95%"}, {"frequency_cm-1": 424, "symmetry": "B2g", "allowed_in": "Raman", "gruneisen_parameter": 1.34, "slope_cm-1_per_GPa": 2.9, "kinetic_energy_and_motion": "O 97%"}, {"frequency_cm-1": 433, "symmetry": "B1g", "allowed_in": "Raman", "gruneisen_parameter": 1.09, "slope_cm-1_per_GPa": 2.4, "kinetic_energy_and_motion": "O 88%"}, {"frequency_cm-1": 449, "symmetry": "B2u", "allowed_in": "infrared", "gruneisen_parameter": 1.05, "slope_cm-1_per_GPa": 2.4, "kinetic_energy_and_motion": "O 82%"}, {"frequency_cm-1": 453, "symmetry": "B3g", "allowed_in": "Raman", "gruneisen_parameter": 1.89, "slope_cm-1_per_GPa": 4.4, "kinetic_energy_and_motion": "O 66%, Al 29%"}, {"frequency_cm-1": 459, "symmetry": "Ag", "allowed_in": "Raman", "gruneisen_parameter": 1.57, "slope_cm-1_per_GPa": 3.7, "kinetic_energy_and_motion": "O 97%"}, {"frequency_cm-1": 460, "symmetry": "B2g", "allowed_in": "Raman", "gruneisen_parameter": 2.12, "slope_cm-1_per_GPa": 5.0, "kinetic_energy_and_motion": "O 66%, Al 29%"}, {"frequency_cm-1": 466, "symmetry": "Au", "allowed_in": "neither Raman nor infrared", "gruneisen_parameter": 1.23, "slope_cm-1_per_GPa": 2.9, "kinetic_energy_and_motion": "O 83%, Ge 17%"}, {"frequency_cm-1": 481, "symmetry": "B1u", "allowed_in": "infrared", "gruneisen_parameter": 1.23, "slope_cm-1_per_GPa": 3.0, "kinetic_energy_and_motion": "O 68%, Ge 28%; stretches Ge–O"}, {"frequency_cm-1": 486, "symmetry": "B2u", "allowed_in": "infrared", "gruneisen_parameter": 1.87, "slope_cm-1_per_GPa": 4.6, "kinetic_energy_and_motion": "O 56%, Al 43%"}, {"frequency_cm-1": 488, "symmetry": "Ag", "allowed_in": "Raman", "gruneisen_parameter": 1.19, "slope_cm-1_per_GPa": 3.0, "kinetic_energy_and_motion": "O 89%"}, {"frequency_cm-1": 499, "symmetry": "B1g", "allowed_in": "Raman", "gruneisen_parameter": 1.06, "slope_cm-1_per_GPa": 2.7, "kinetic_energy_and_motion": "O 84%"}, {"frequency_cm-1": 502, "symmetry": "B3u", "allowed_in": "infrared", "gruneisen_parameter": 1.9, "slope_cm-1_per_GPa": 4.9, "kinetic_energy_and_motion": "O 82%"}, {"frequency_cm-1": 507, "symmetry": "B2g", "allowed_in": "Raman", "gruneisen_parameter": 1.24, "slope_cm-1_per_GPa": 3.2, "kinetic_energy_and_motion": "O 87%; stretches Ge–O"}, {"frequency_cm-1": 518, "symmetry": "B3g", "allowed_in": "Raman", "gruneisen_parameter": 1.27, "slope_cm-1_per_GPa": 3.4, "kinetic_energy_and_motion": "O 91%; stretches Ge–O"}, {"frequency_cm-1": 536, "symmetry": "B2u", "allowed_in": "infrared", "gruneisen_parameter": 0.92, "slope_cm-1_per_GPa": 2.5, "kinetic_energy_and_motion": "O 91%"}, {"frequency_cm-1": 540, "symmetry": "B1u", "allowed_in": "infrared", "gruneisen_parameter": 1.48, "slope_cm-1_per_GPa": 4.1, "kinetic_energy_and_motion": "O 62%, Al 37%"}, {"frequency_cm-1": 542, "symmetry": "Au", "allowed_in": "neither Raman nor infrared", "gruneisen_parameter": 1.42, "slope_cm-1_per_GPa": 3.9, "kinetic_energy_and_motion": "O 63%, Al 33%"}, {"frequency_cm-1": 545, "symmetry": "Ag", "allowed_in": "Raman", "gruneisen_parameter": 0.77, "slope_cm-1_per_GPa": 2.1, "kinetic_energy_and_motion": "Al 50%, O 48%"}, {"frequency_cm-1": 555, "symmetry": "B1g", "allowed_in": "Raman", "gruneisen_parameter": 1.11, "slope_cm-1_per_GPa": 3.1, "kinetic_energy_and_motion": "O 88%"}, {"frequency_cm-1": 559, "symmetry": "B3u", "allowed_in": "infrared", "gruneisen_parameter": 0.89, "slope_cm-1_per_GPa": 2.5, "kinetic_energy_and_motion": "O 87%"}, {"frequency_cm-1": 564, "symmetry": "Au", "allowed_in": "neither Raman nor infrared", "gruneisen_parameter": 1.54, "slope_cm-1_per_GPa": 4.5, "kinetic_energy_and_motion": "O 81%"}, {"frequency_cm-1": 575, "symmetry": "B3u", "allowed_in": "infrared", "gruneisen_parameter": 0.89, "slope_cm-1_per_GPa": 2.6, "kinetic_energy_and_motion": "Al 53%, O 40%"}, {"frequency_cm-1": 586, "symmetry": "B2g", "allowed_in": "Raman", "gruneisen_parameter": 1.34, "slope_cm-1_per_GPa": 4.0, "kinetic_energy_and_motion": "O 90%"}, {"frequency_cm-1": 590, "symmetry": "B1u", "allowed_in": "infrared", "gruneisen_parameter": 1.34, "slope_cm-1_per_GPa": 4.0, "kinetic_energy_and_motion": "O 95%"}, {"frequency_cm-1": 595, "symmetry": "B1g", "allowed_in": "Raman", "gruneisen_parameter": 0.67, "slope_cm-1_per_GPa": 2.0, "kinetic_energy_and_motion": "O 55%, Al 41%"}, {"frequency_cm-1": 607, "symmetry": "B3g", "allowed_in": "Raman", "gruneisen_parameter": 1.25, "slope_cm-1_per_GPa": 3.9, "kinetic_energy_and_motion": "O 92%"}, {"frequency_cm-1": 611, "symmetry": "B2u", "allowed_in": "infrared", "gruneisen_parameter": 1.08, "slope_cm-1_per_GPa": 3.4, "kinetic_energy_and_motion": "O 84%; stretches Ge–O"}, {"frequency_cm-1": 628, "symmetry": "B1g", "allowed_in": "Raman", "gruneisen_parameter": 0.96, "slope_cm-1_per_GPa": 3.1, "kinetic_energy_and_motion": "O 66%, Al 33%"}, {"frequency_cm-1": 632, "symmetry": "Ag", "allowed_in": "Raman", "gruneisen_parameter": 0.95, "slope_cm-1_per_GPa": 3.1, "kinetic_energy_and_motion": "O 71%, Al 29%"}, {"frequency_cm-1": 650, "symmetry": "B2u", "allowed_in": "infrared", "gruneisen_parameter": 0.83, "slope_cm-1_per_GPa": 2.8, "kinetic_energy_and_motion": "O 57%, Al 34%"}, {"frequency_cm-1": 671, "symmetry": "B1u", "allowed_in": "infrared", "gruneisen_parameter": 1.2, "slope_cm-1_per_GPa": 4.1, "kinetic_energy_and_motion": "O 93%; stretches Ge–O"}, {"frequency_cm-1": 675, "symmetry": "B3u", "allowed_in": "infrared", "gruneisen_parameter": 1.13, "slope_cm-1_per_GPa": 3.9, "kinetic_energy_and_motion": "O 81%; stretches Ge–O"}, {"frequency_cm-1": 688, "symmetry": "B3g", "allowed_in": "Raman", "gruneisen_parameter": 1.35, "slope_cm-1_per_GPa": 4.7, "kinetic_energy_and_motion": "O 95%; stretches Ge–O"}, {"frequency_cm-1": 691, "symmetry": "Au", "allowed_in": "neither Raman nor infrared", "gruneisen_parameter": 1.18, "slope_cm-1_per_GPa": 4.2, "kinetic_energy_and_motion": "O 98%"}, {"frequency_cm-1": 692, "symmetry": "B1g", "allowed_in": "Raman", "gruneisen_parameter": 1.05, "slope_cm-1_per_GPa": 3.7, "kinetic_energy_and_motion": "O 96%; stretches Ge–O"}, {"frequency_cm-1": 694, "symmetry": "B2g", "allowed_in": "Raman", "gruneisen_parameter": 1.31, "slope_cm-1_per_GPa": 4.7, "kinetic_energy_and_motion": "O 96%; stretches Ge–O"}, {"frequency_cm-1": 699, "symmetry": "Ag", "allowed_in": "Raman", "gruneisen_parameter": 1.05, "slope_cm-1_per_GPa": 3.8, "kinetic_energy_and_motion": "O 94%; stretches Ge–O"}, {"frequency_cm-1": 716, "symmetry": "B2u", "allowed_in": "infrared", "gruneisen_parameter": 1.35, "slope_cm-1_per_GPa": 4.9, "kinetic_energy_and_motion": "O 93%; stretches Ge–O"}, {"frequency_cm-1": 728, "symmetry": "B3u", "allowed_in": "infrared", "gruneisen_parameter": 1.24, "slope_cm-1_per_GPa": 4.6, "kinetic_energy_and_motion": "O 93%; stretches Ge–O"}, {"frequency_cm-1": 732, "symmetry": "Ag", "allowed_in": "Raman", "gruneisen_parameter": 1.13, "slope_cm-1_per_GPa": 4.2, "kinetic_energy_and_motion": "O 88%; stretches Ge–O"}, {"frequency_cm-1": 756, "symmetry": "B1g", "allowed_in": "Raman", "gruneisen_parameter": 1.15, "slope_cm-1_per_GPa": 4.4, "kinetic_energy_and_motion": "O 92%; stretches Ge–O"}, {"frequency_cm-1": 794, "symmetry": "B2u", "allowed_in": "infrared", "gruneisen_parameter": 1.4, "slope_cm-1_per_GPa": 5.7, "kinetic_energy_and_motion": "O 90%; stretches Ge–O"}, {"frequency_cm-1": 803, "symmetry": "B3u", "allowed_in": "infrared", "gruneisen_parameter": 1.38, "slope_cm-1_per_GPa": 5.7, "kinetic_energy_and_motion": "O 87%; stretches Ge–O"}, {"frequency_cm-1": 868, "symmetry": "Ag", "allowed_in": "Raman", "gruneisen_parameter": 1.4, "slope_cm-1_per_GPa": 6.2, "kinetic_energy_and_motion": "O 94%; stretches Ge–O"}, {"frequency_cm-1": 885, "symmetry": "B1g", "allowed_in": "Raman", "gruneisen_parameter": 1.34, "slope_cm-1_per_GPa": 6.1, "kinetic_energy_and_motion": "O 92%; stretches Ge–O"}], "bulk_modulus_GPa": 196, "percent_change_of_axes_for_1_percent_of_volume": {"a": 0.44, "b": 0.27, "c": 0.29}}, "structure": {"cell": {"a": 7.242, "b": 8.335, "c": 5.611}, "sites": [["Y", "4g", 0.1427, 0.3261, 0], ["Al", "4e", 0, 0, 0.2497], ["Ge", "4h", 0.1194, 0.6441, 0.5], ["O", "4f", 0, 0.5, 0.2861], ["O", "4g", 0.1614, 0.0534, 0], ["O", "4h", 0.1542, 0.0693, 0.5], ["O", "8i", 0.1058, 0.7875, 0.2545]], "relaxed_in": "r²SCAN", "starting_structure": "a calculated one from the Materials Project"}, "ground_state": {"method": "r²SCAN", "program": "dft", "energy_above_hull_meV_per_atom": 0, "magnetic_order": "none"}, "notes_on_the_results": {"notes": ["A separate calculation of its harmonic spectrum, by frozen waves, found no imaginary mode at its own wavevectors."]}, "run_times": {"this_property": ["r²SCAN relaxation in a fixed cell, 6 runs (32 atoms, 120 k-points): from 19 s (2 steps) to 40 s (6 steps) on 16 vCPUs (AMD EPYC), summing to 2.8 min.", "r²SCAN DFPT Γ-point phonons with their ground state, 3 runs (32 atoms, 24 k-points): 44 to 51 s each on 16 vCPUs (AMD EPYC), summing to 2.4 min.", "Together these used 83 vCPU-minutes."]}}